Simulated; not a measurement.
{"series": "On the (110) face of a rutile dioxide, a metal atom takes 4 CF₃COO", "what_changes": "the compound", "about": "These values are gathered from the members' own records, and the series may have further members that aren't given here. A pair of members is compared in the methods that have both. The methods disagree on it if two put it in opposite orders, each by more than any stated margin, and it's otherwise too close to tell if one is within that margin. Signs are counted likewise. A percentage is null where the mean size is within the margin. Agreement between methods doesn't show that they're right.", "quantities": [{"quantity": "the energy to take up the last ligand from its acid, in eV", "methods_and_checks": ["A model of a step in thermal atomic layer etching. Materials and reagents are varied systematically, so this pair needn't be a known or workable etch. Each value is the energy of its equation's right side less the left, so a large positive one is a very unfavourable step. What isn't in square brackets is a gas. Each gas is the one written molecule, though some would condense or form dimers, as those of Al and Ga do strongly. Plane-wave PAW DFT, with no zero-point terms. Learned potentials proposed the structures, r²SCAN+rVV10 converged them, and any other method is a single point on those. RPBE has no dispersion term, so can put a state that dispersion binds, as it does a large adsorbed molecule, far too high. This sort missed our check against whether acetylacetone etches oxide powders continuously, a little or not at all, which tests only an order. Over 9 cases, the energy of an atom's whole removal from one flat face in r²SCAN+rVV10 put 7 of 20 like pairs (35%) in the measured order, where the mark was 75% and chance gives 50%. So these energies alone don't tell which oxides an acid etches. No other acid was tested. Split afterwards, 4 of 6 pairs of one valence were right, but only 3 of the other 14. The likely reason is that these energies lack the entropy of the gas that is used up, and so favour a metal that takes more ligands. With two or more ligands on the atom, one search alone can miss a far lower form. "], "members": [{"member": "SnO₂", "note": "[Sn with 3 CF₃COO, 3 H] + CF₃COOH → [Sn with 4 CF₃COO, 4 H]. With 3 CF₃COO, 1 proton lies under the surface, and no way there was calculated. So that state's energy isn't that of binding on top. With 3 CF₃COO, 1 of the surface's own O has changed site. That state's energy includes this, on which the methods can differ much. With 4 CF₃COO, the Sn atom has moved 5.0 Å from its site, and is already partly removed. By a learned potential, the surface with 4 CF₃COO on its Sn atom and 4 H on its O atoms is metastable by about 3.5 eV. Its own record lists a doubt.", "r²SCAN+rVV10": -0.53, "HSE06-D3(BJ)": -0.33, "rev-vdW-DF2": -0.13, "RPBE": 0.49, "ωB97M-V": -0.49}, {"member": "TiO₂", "note": "[Ti with 3 CF₃COO, 3 H] + CF₃COOH → [Ti with 4 CF₃COO, 4 H]. With 3 CF₃COO, the Ti atom has moved 2.2 Å from its site, and is already partly removed. With 4 CF₃COO, the Ti atom has moved 4.5 Å from its site, and is already partly removed. By a learned potential, the surface with 3 CF₃COO on its Ti atom and 3 H on its O atoms is metastable by about 1.3 eV. Its own record lists a doubt.", "r²SCAN+rVV10": -1.2, "HSE06-D3(BJ)": -0.9, "rev-vdW-DF2": -0.89, "RPBE": 0.52, "ωB97M-V": -1.13}], "agreement": {"margin": 0.03, "all methods but RPBE": {"on_each_member's_sign": {"agree": 2, "disagree": 0}, "on_each_pair's_order": {"agree": 1, "disagree": 0}}, "all methods": {"on_each_member's_sign": {"agree": 0, "disagree": 2}, "on_each_pair's_order": {"agree": 0, "disagree": 0, "too_close_to_tell": 1}}, "HSE06-D3(BJ) against r²SCAN+rVV10": {"on_each_member's_sign": {"agree": 2, "disagree": 0}, "on_each_pair's_order": {"agree": 1, "disagree": 0}, "mean_difference": 0.25, "mean_absolute_difference_as_percent_of_the_mean_size": 28.9, "mean_absolute_difference_in_changes_between_members_as_percent_of_their_mean_size": 14.9}, "rev-vdW-DF2 against r²SCAN+rVV10": {"on_each_member's_sign": {"agree": 2, "disagree": 0}, "on_each_pair's_order": {"agree": 1, "disagree": 0}, "mean_difference": 0.355, "mean_absolute_difference_as_percent_of_the_mean_size": 41.0, "mean_absolute_difference_in_changes_between_members_as_percent_of_their_mean_size": 13.4}, "ωB97M-V against r²SCAN+rVV10": {"on_each_member's_sign": {"agree": 2, "disagree": 0}, "on_each_pair's_order": {"agree": 1, "disagree": 0}, "mean_difference": 0.055, "mean_absolute_difference_as_percent_of_the_mean_size": 6.4, "mean_absolute_difference_in_changes_between_members_as_percent_of_their_mean_size": 4.5}, "RPBE against r²SCAN+rVV10": {"on_each_member's_sign": {"agree": 0, "disagree": 2}, "on_each_pair's_order": {"agree": 0, "disagree": 0, "too_close_to_tell": 1}, "mean_difference": 1.37, "mean_absolute_difference_as_percent_of_the_mean_size": 158.4, "mean_absolute_difference_in_changes_between_members_as_percent_of_their_mean_size": 104.5}}}, {"quantity": "the energy for the atom to leave with its ligands, in eV", "methods_and_checks": ["A model of a step in thermal atomic layer etching. Materials and reagents are varied systematically, so this pair needn't be a known or workable etch. Each value is the energy of its equation's right side less the left, so a large positive one is a very unfavourable step. What isn't in square brackets is a gas. Each gas is the one written molecule, though some would condense or form dimers, as those of Al and Ga do strongly. Plane-wave PAW DFT, with no zero-point terms. Learned potentials proposed the structures, r²SCAN+rVV10 converged them, and any other method is a single point on those. RPBE has no dispersion term, so can put a state that dispersion binds, as it does a large adsorbed molecule, far too high. This sort missed our check against whether acetylacetone etches oxide powders continuously, a little or not at all, which tests only an order. Over 9 cases, the energy of an atom's whole removal from one flat face in r²SCAN+rVV10 put 7 of 20 like pairs (35%) in the measured order, where the mark was 75% and chance gives 50%. So these energies alone don't tell which oxides an acid etches. No other acid was tested. Split afterwards, 4 of 6 pairs of one valence were right, but only 3 of the other 14. The likely reason is that these energies lack the entropy of the gas that is used up, and so favour a metal that takes more ligands. With two or more ligands on the atom, one search alone can miss a far lower form. "], "members": [{"member": "SnO₂", "note": "[Sn with 4 CF₃COO, 4 H] → [vacancy, 4 H] + Sn(CF₃COO)₄. With 4 CF₃COO, the Sn atom has moved 5.0 Å from its site, and is already partly removed. By a learned potential, the surface with 4 CF₃COO on its Sn atom and 4 H on its O atoms is metastable by about 3.5 eV. Its own record lists a doubt.", "r²SCAN+rVV10": 4.29, "HSE06-D3(BJ)": 4.16, "rev-vdW-DF2": 3.23, "RPBE": 0.43, "ωB97M-V": 4.56}, {"member": "TiO₂", "note": "[Ti with 4 CF₃COO, 4 H] → [vacancy, 4 H] + Ti(CF₃COO)₄. With 4 CF₃COO, the Ti atom has moved 4.5 Å from its site, and is already partly removed. By a learned potential, the surface with 4 CF₃COO on its Ti atom and 4 H on its O atoms is metastable by about 0.3 eV. Its own record lists a doubt.", "r²SCAN+rVV10": 4.21, "HSE06-D3(BJ)": 4.31, "rev-vdW-DF2": 3.52, "RPBE": 0.15, "ωB97M-V": 4.33}], "agreement": {"margin": 0.03, "all methods but RPBE": {"on_each_member's_sign": {"agree": 2, "disagree": 0}, "on_each_pair's_order": {"agree": 0, "disagree": 1}}, "all methods": {"on_each_member's_sign": {"agree": 2, "disagree": 0}, "on_each_pair's_order": {"agree": 0, "disagree": 1}}, "HSE06-D3(BJ) against r²SCAN+rVV10": {"on_each_member's_sign": {"agree": 2, "disagree": 0}, "on_each_pair's_order": {"agree": 0, "disagree": 1}, "mean_difference": -0.015, "mean_absolute_difference_as_percent_of_the_mean_size": 2.7, "mean_absolute_difference_in_changes_between_members_as_percent_of_their_mean_size": 287.5}, "rev-vdW-DF2 against r²SCAN+rVV10": {"on_each_member's_sign": {"agree": 2, "disagree": 0}, "on_each_pair's_order": {"agree": 0, "disagree": 1}, "mean_difference": -0.875, "mean_absolute_difference_as_percent_of_the_mean_size": 20.6, "mean_absolute_difference_in_changes_between_members_as_percent_of_their_mean_size": 462.5}, "ωB97M-V against r²SCAN+rVV10": {"on_each_member's_sign": {"agree": 2, "disagree": 0}, "on_each_pair's_order": {"agree": 1, "disagree": 0}, "mean_difference": 0.195, "mean_absolute_difference_as_percent_of_the_mean_size": 4.6, "mean_absolute_difference_in_changes_between_members_as_percent_of_their_mean_size": 187.5}, "RPBE against r²SCAN+rVV10": {"on_each_member's_sign": {"agree": 2, "disagree": 0}, "on_each_pair's_order": {"agree": 1, "disagree": 0}, "mean_difference": -3.96, "mean_absolute_difference_as_percent_of_the_mean_size": 93.2, "mean_absolute_difference_in_changes_between_members_as_percent_of_their_mean_size": 250.0}}}, {"quantity": "the energy of the whole removal from this site, in eV", "methods_and_checks": ["A model of a step in thermal atomic layer etching. Materials and reagents are varied systematically, so this pair needn't be a known or workable etch. Each value is the energy of its equation's right side less the left, so a large positive one is a very unfavourable step. What isn't in square brackets is a gas. Each gas is the one written molecule, though some would condense or form dimers, as those of Al and Ga do strongly. Plane-wave PAW DFT, with no zero-point terms. Learned potentials proposed the structures, r²SCAN+rVV10 converged them, and any other method is a single point on those. RPBE has no dispersion term, so can put a state that dispersion binds, as it does a large adsorbed molecule, far too high. This sort missed our check against whether acetylacetone etches oxide powders continuously, a little or not at all, which tests only an order. Over 9 cases, the energy of an atom's whole removal from one flat face in r²SCAN+rVV10 put 7 of 20 like pairs (35%) in the measured order, where the mark was 75% and chance gives 50%. So these energies alone don't tell which oxides an acid etches. No other acid was tested. Split afterwards, 4 of 6 pairs of one valence were right, but only 3 of the other 14. The likely reason is that these energies lack the entropy of the gas that is used up, and so favour a metal that takes more ligands. With two or more ligands on the atom, one search alone can miss a far lower form. "], "members": [{"member": "SnO₂", "note": "[surface] + 4 CF₃COOH → [vacancy, 4 H] + Sn(CF₃COO)₄. Its own record lists a doubt.", "r²SCAN+rVV10": -1.97, "HSE06-D3(BJ)": -1.33, "rev-vdW-DF2": -1.61, "RPBE": -0.99, "ωB97M-V": -1.73}, {"member": "TiO₂", "note": "[surface] + 4 CF₃COOH → [vacancy, 4 H] + Ti(CF₃COO)₄. Its own record lists a doubt.", "r²SCAN+rVV10": -1.12, "HSE06-D3(BJ)": -0.37, "rev-vdW-DF2": -0.73, "RPBE": 0.22, "ωB97M-V": -0.88}], "agreement": {"margin": 0.03, "all methods but RPBE": {"on_each_member's_sign": {"agree": 2, "disagree": 0}, "on_each_pair's_order": {"agree": 1, "disagree": 0}}, "all methods": {"on_each_member's_sign": {"agree": 1, "disagree": 1}, "on_each_pair's_order": {"agree": 1, "disagree": 0}}, "HSE06-D3(BJ) against r²SCAN+rVV10": {"on_each_member's_sign": {"agree": 2, "disagree": 0}, "on_each_pair's_order": {"agree": 1, "disagree": 0}, "mean_difference": 0.695, "mean_absolute_difference_as_percent_of_the_mean_size": 45.0, "mean_absolute_difference_in_changes_between_members_as_percent_of_their_mean_size": 12.9}, "rev-vdW-DF2 against r²SCAN+rVV10": {"on_each_member's_sign": {"agree": 2, "disagree": 0}, "on_each_pair's_order": {"agree": 1, "disagree": 0}, "mean_difference": 0.375, "mean_absolute_difference_as_percent_of_the_mean_size": 24.3, "mean_absolute_difference_in_changes_between_members_as_percent_of_their_mean_size": 3.5}, "ωB97M-V against r²SCAN+rVV10": {"on_each_member's_sign": {"agree": 2, "disagree": 0}, "on_each_pair's_order": {"agree": 1, "disagree": 0}, "mean_difference": 0.24, "mean_absolute_difference_as_percent_of_the_mean_size": 15.5, "mean_absolute_difference_in_changes_between_members_as_percent_of_their_mean_size": 0.0}, "RPBE against r²SCAN+rVV10": {"on_each_member's_sign": {"agree": 1, "disagree": 1}, "on_each_pair's_order": {"agree": 1, "disagree": 0}, "mean_difference": 1.16, "mean_absolute_difference_as_percent_of_the_mean_size": 75.1, "mean_absolute_difference_in_changes_between_members_as_percent_of_their_mean_size": 42.4}}}, {"quantity": "the energy of the whole removal from the bulk crystal, in eV", "methods_and_checks": ["A model of a step in thermal atomic layer etching. Materials and reagents are varied systematically, so this pair needn't be a known or workable etch. Each value is the energy of its equation's right side less the left, so a large positive one is a very unfavourable step. What isn't in square brackets is a gas. Each gas is the one written molecule, though some would condense or form dimers, as those of Al and Ga do strongly. Plane-wave PAW DFT, with no zero-point terms. Learned potentials proposed the structures, r²SCAN+rVV10 converged them, and any other method is a single point on those. RPBE has no dispersion term, so can put a state that dispersion binds, as it does a large adsorbed molecule, far too high. This sort missed our check against whether acetylacetone etches oxide powders continuously, a little or not at all, which tests only an order. Over 9 cases, the energy of an atom's whole removal from one flat face in r²SCAN+rVV10 put 7 of 20 like pairs (35%) in the measured order, where the mark was 75% and chance gives 50%. So these energies alone don't tell which oxides an acid etches. No other acid was tested. Split afterwards, 4 of 6 pairs of one valence were right, but only 3 of the other 14. The likely reason is that these energies lack the entropy of the gas that is used up, and so favour a metal that takes more ligands. With two or more ligands on the atom, one search alone can miss a far lower form. "], "members": [{"member": "SnO₂", "note": "[Sn's share of the crystal] + 4 CF₃COOH → Sn(CF₃COO)₄ + 2 H₂O. Its own record lists a doubt.", "r²SCAN+rVV10": 0.53, "HSE06-D3(BJ)": 0.94, "rev-vdW-DF2": 0.42, "RPBE": 0.18, "ωB97M-V": 0.8}, {"member": "TiO₂", "note": "[Ti's share of the crystal] + 4 CF₃COOH → Ti(CF₃COO)₄ + 2 H₂O. Its own record lists a doubt.", "r²SCAN+rVV10": 0.76, "HSE06-D3(BJ)": 1.34, "rev-vdW-DF2": 0.78, "RPBE": 0.65, "ωB97M-V": 1.02}], "agreement": {"margin": 0.03, "all methods but RPBE": {"on_each_member's_sign": {"agree": 2, "disagree": 0}, "on_each_pair's_order": {"agree": 1, "disagree": 0}}, "all methods": {"on_each_member's_sign": {"agree": 2, "disagree": 0}, "on_each_pair's_order": {"agree": 1, "disagree": 0}}, "HSE06-D3(BJ) against r²SCAN+rVV10": {"on_each_member's_sign": {"agree": 2, "disagree": 0}, "on_each_pair's_order": {"agree": 1, "disagree": 0}, "mean_difference": 0.495, "mean_absolute_difference_as_percent_of_the_mean_size": 76.7, "mean_absolute_difference_in_changes_between_members_as_percent_of_their_mean_size": 73.9}, "rev-vdW-DF2 against r²SCAN+rVV10": {"on_each_member's_sign": {"agree": 2, "disagree": 0}, "on_each_pair's_order": {"agree": 1, "disagree": 0}, "mean_difference": -0.045, "mean_absolute_difference_as_percent_of_the_mean_size": 10.1, "mean_absolute_difference_in_changes_between_members_as_percent_of_their_mean_size": 56.5}, "ωB97M-V against r²SCAN+rVV10": {"on_each_member's_sign": {"agree": 2, "disagree": 0}, "on_each_pair's_order": {"agree": 1, "disagree": 0}, "mean_difference": 0.265, "mean_absolute_difference_as_percent_of_the_mean_size": 41.1, "mean_absolute_difference_in_changes_between_members_as_percent_of_their_mean_size": 4.3}, "RPBE against r²SCAN+rVV10": {"on_each_member's_sign": {"agree": 2, "disagree": 0}, "on_each_pair's_order": {"agree": 1, "disagree": 0}, "mean_difference": -0.23, "mean_absolute_difference_as_percent_of_the_mean_size": 35.7, "mean_absolute_difference_in_changes_between_members_as_percent_of_their_mean_size": 104.3}}}]}